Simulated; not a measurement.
{"formula": "HfCoSb", "space_group": "F-43m", "property": "relaxed structure and ground state", "method": {"name": "rVV10", "program": "VASP 6.6.1", "in_general": "The crystal is relaxed with density functional theory in VASP, a plane-wave PAW code, using rVV10, a nonlocal van der Waals functional, with spin. DFT starts from a learned potential's guess (PET-MAD or PET-OMat) where that lies near the starting structure, and from the starting structure too where the guess goes far. A few collinear magnetic orders are tried wherever a moment survives, and the relaxation keeps the starting symmetry unless such an order lowers it. All this is at 0 K, for perfectly ordered crystals, without zero-point energy, spin–orbit coupling or a Hubbard U. VASP gives the energies, forces and stresses, and our own optimiser moves the atoms and the cell, with the stress corrected for the finite cutoff."}, "structure": {"cell": {"a": 6.11}, "sites": [["Hf", "4a", 0, 0, 0], ["Co", "4c", 0.25, 0.25, 0.25], ["Sb", "4b", 0.5, 0.5, 0.5]], "relaxed_in": "rVV10", "starting_structure": "a calculated one from the Open Quantum Materials Database", "before_relaxation": {"space_group": "F-43m", "cell": {"a": 6.026}, "sites": [["Hf", "4a", 0, 0, 0], ["Co", "4c", 0.25, 0.25, 0.25], ["Sb", "4b", 0.5, 0.5, 0.5]]}}, "values": {"volume_Å3_per_atom": 19.01, "density_g_per_cm3": 10.46, "formation_energy_eV_per_atom": -0.595, "band_gap_eV": 1.12, "least_direct_gap_eV": 1.81, "magnetic_order": "none"}, "notes_on_the_results": {"notes": ["Relaxed HfCoSb: space group F-43m, 3 atoms in the primitive cell, 19.01 Å³ per atom, 10.46 g/cm³", "Neighbours: Hf has 4 Co at 2.65 Å and 6 Sb at 3.06 Å. Co has 4 Sb at 2.65 Å and 4 Hf at 2.65 Å. Sb has 4 Co at 2.65 Å and 6 Hf at 3.06 Å.", "Formation energy: −0.595 eV per atom, from hcp Hf (space group P6_3/mmc), ferromagnetic hcp Co (space group P6_3/mmc) and rhombohedral Sb (space group R-3m).", "Magnetism: no moments survive from a start with parallel spins.", "Band gap (rVV10): 1.12 eV, indirect, from Γ to X. The least direct gap is 1.81 eV, at a point near k = (0.24, 0.07, 0). Here k is in the reciprocal axes of the conventional cell."]}, "run_times": {"this_calculation": ["The learned potential PET-OMat, first guess at the structure, which DFT may not use (3 atoms): 12 s on 4 vCPUs (AMD EPYC).", "VASP, rVV10 single point, 2 runs (3 atoms): 21 s (7×7×7 k-mesh) and 32 s (5×5×5 k-mesh, spin-polarised, light settings) on 16 vCPUs (AMD EPYC).", "The learned potential PET-OMat, finite-difference Hessian to precondition DFT's relaxation (3 atoms): 10 s on 4 vCPUs (AMD EPYC).", "VASP, rVV10 relaxation (3 atoms, 5×5×5 k-mesh, 3 steps): 56 s on 16 vCPUs (AMD EPYC).", "VASP, rVV10 single point with band energies (3 atoms, 6×6×6 k-mesh, bands at 95 k-points): 37 s on 16 vCPUs (AMD EPYC).", "Together these used 40 vCPU-minutes."]}}